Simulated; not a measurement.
{"formula": "GdBiO4", "space_group": "C2/c", "property": "refractive index and optical absorption", "method": {"name": "r²SCAN by independent particles, moved to HSE06's gap, without excitons, local fields, phonons or spin–orbit coupling", "program": "dft", "known_error": "We have no test on magnets, and in our tests on 54 other crystals with direct gaps over 1.2 eV, it missed the refractive index measured below the gap by 3% on average."}, "notes": ["In a magnet one shift for all transitions is crude, and those within an ion's own shell, which colour many such crystals, are missing. If p, d or f levels of Bi form a band edge, spin–orbit coupling mixes them, which can brighten a weak or forbidden transition, though not one that parity forbids, and can shrink the spread between polarisations. r²SCAN misplaces the f levels of Gd, so the transitions from or to them are unreliable.", "The onsets share the error of HSE06's gap. In our tests on 150 semiconductors to which it gave 1 to 4 eV, HSE06 missed the measured gap by 0.3 eV on average, and was up to about 1 eV too narrow in ionic ones.", "The remaining notes are on the crystal's structure and ground state.", "The gap in r²SCAN is typically 20 to 30% too narrow, by our tests.", "r²SCAN can choose the wrong magnetic order, or give one to a crystal that really has none."], "values": {"refractive_index_at_long_wavelengths": 2.25, "electronic_permittivity": 5.08, "refractive_index_at_589_nm": 2.42, "refractive_index_at_589_nm_by_polarisation": {"along b": 2.38, "nearly perpendicular to the bc plane": 2.39, "at 6° from c": 2.49}, "birefringence_at_long_wavelengths": 0.099, "birefringence_at_589_nm": 0.105, "abbe_number": null, "onset_of_direct_absorption_at_1_per_μm_eV": 2.37, "onset_above_band_gap_eV": 0.16, "onset_of_direct_absorption_at_10_per_μm_eV": 3.07, "direct_absorption_at_589_nm_per_μm": 0, "efficiency_of_an_ideal_solar_cell_0.5_μm_thick_by_direct_absorption_percent": 14.0}, "structure": {"cell": {"a": 7.266, "b": 11.215, "c": 5.268, "beta": 130.62}, "sites": [["Gd", "4e", 0, 0.1359, 0.25], ["Bi", "4e", 0, 0.6015, 0.25], ["O", "8f", 0.1711, 0.2831, 0.6673], ["O", "8f", 0.2429, 0.4719, 0.2311]], "relaxed_in": "r²SCAN", "starting_structure": "a guess, made by putting other elements into another crystal's structure, and relaxing or resizing it with learned potentials"}, "ground_state": {"method": "r²SCAN", "program": "dft", "energy_above_hull_meV_per_atom": 6, "magnetic_order": "antiferromagnetic"}, "notes_on_the_results": {"notes": ["Every transition is moved up by 1.01 eV, which makes the least direct gap 2.29 eV, as in HSE06. The band gap in HSE06 is 2.21 eV, and without phonons nothing is absorbed between the two.", "The transition across r²SCAN's least direct gap, at Γ, is weak: its Kane energy 2|p|²/m is 0.63 eV, as a mean over polarisations. The first transition at that point whose mean Kane energy is 1 eV or more lies 0.19 eV higher.", "Some polarisation reaches 1 per μm at 2.30 eV, and at 2.58 eV all of them do, a spread of 0.28 eV.", "Up to 9 eV, the mean ε₂, smoothed, has peaks of 4.2 at 4.3 eV and 4.7 at 8.4 eV.", "The mean index rises by 0.2089 from 656 to 486 nm, for an Abbe number of 6.8, which doesn't count, since the crystal absorbs at or near those wavelengths.", "Sunlight (AM1.5G) offers 10.5 mA/cm² above the band gap of 2.21 eV, of which a film 500 nm thick on a mirror, with no reflection at its front, absorbs 8.0. With only the radiative loss of a perfect absorber with that gap, a film's efficiency would be 14.0%.", "The remaining notes are on the crystal's structure and ground state.", "The crystal lies 6 meV per atom above another structure of this formula, one built by analogy with a form of PrBiO₄, in space group P2_1/c."]}, "run_times": {"this_property": ["HSE06 single point with band energies (12 atoms, 45 k-points, bands at 2 k-points, spin-polarised): 68 s on 16 vCPUs (AMD EPYC).", "r²SCAN single point with independent-particle optics, 2 runs (12 atoms, 224 k-points, spin-polarised): 70 s (1 k-point for the optics, 40 empty bands) and 4.6 min (60 empty bands) on 16 vCPUs (AMD EPYC).", "Together these used 1.8 vCPU-hours."]}}